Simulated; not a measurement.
{"step": "Ru(CH2CHCHCH2)(PhEt)* → Ru(PhEt)* + CH2CHCHCH2*", "abbreviations": {"PhEt": "ethylbenzene, C8H10"}, "face": "Ru(10-11)", "about": "Part of a network of reactions for the thermal atomic layer deposition of Ru on itself. The slab was cut from the crystal at rev-vdW-DF2's lattice (a = 2.711, c = 4.276 Å), and is 6.5 Å thick, with its lowest 50% of atoms held. In rev-vdW-DF2 its surface energy is 10% above that of the lowest face that was tried, (0001). In rev-vdW-DF2's tests of this slab with Cl, CO and an adatom, a finer k-mesh than the energies' moved an energy of adsorption by up to 0.02 eV (1.0%), a wider cell (where the site was the same) by 0.008 eV (0.4%), and more held layers by 0.09 eV (4.8%), where the percentages are of those energies' mean size.", "method": "Plane-wave PAW DFT in our DFT code. rev-vdW-DF2 made the structures and vibrations, from starts that learned potentials proposed, and r²SCAN+rVV10, optB88-vdW and RPBE are single points on those structures. optB88-vdW is close kin to rev-vdW-DF2, so their agreement shows little, and RPBE has no dispersion, so it binds large fragments too weakly. A star marks what is adsorbed. Each fragment is alone in its cell on a clean face, where a film that grows is crowded and rough. Energies are electronic, with no zero-point energy unless they say so. The slab is Ru96, with its lowest 48 atoms held, in a cell of 1.59 nm² by 25 Å, with a dipole correction. Its k-mesh is 2×2 shifted for structures and 2×2 shifted for energies, which are extrapolated from a Gaussian smearing of 0.2 eV. Each energy had a search for lower electronic states. rev-vdW-DF2's also tested for a magnet, and the other methods have spin only where it found one. Wavenumbers are with the slab held still, so by the reduced mass the stretch of a bond to one of its atoms is too low, by up to about half where that atom is much the lighter. Reactants and products are each at their lowest found, and apart, from runs that aren't among those timed here. For a metal complex that any cycle doses, a whole silane, H2, O2, O3 and N2O, that is only among the forms in which it lands from the gas. Free molecules and solids were relaxed in rev-vdW-DF2 too, in cells and meshes of their own, and each method has one cutoff for them and the slab. Atoms count as bonded within 1.22 times the sum of their covalent radii plus 0.1 Å, and hollows of different stacking aren't told apart.", "search": "The learned potential PET-MAD began 32 scans, and refined the lowest, which it also tried at 24 other places. Another learned potential climbed from 32 copies of the lowest tops. A second search began from a low pose of Ru(CH2CHCHCH2)(PhEt)* that DFT had relaxed. DFT tried 5 of the lowest paths, and a lower one may exist. Moves between sites and conformers are taken to be faster than the step. One calculator jumped between all these structures, which is the likely cause of any warning on its trajectory's energy.", "known_errors": ["Against 15 barriers of small molecules on Ru, Rh, Ir and NiAl, derived from measurements (three are those of functionals that match molecular beams, one of them RPBE), the mean absolute error was 0.41 eV (46% of the mean size) in rev-vdW-DF2, 0.50 (55%) in r²SCAN+rVV10, 0.35 (39%) in optB88-vdW and 0.16 (18%) in RPBE. On average rev-vdW-DF2 put the 7 from the gas 0.56 eV (77%) too low, the 5 splittings on the surface 0.29 eV (31%) too low and the 3 recombinations 0.28 eV (22%) too high. In rev-vdW-DF2, 29 differences between them of over 0.2 eV (0.87 on average) were 58% off, and 86% had the right sign. So rev-vdW-DF2 missed our pass mark (0.2 eV and 25%, with differences under 50% off and 85% right in sign). RPBE met it. Trends between faces are barely tested. No measured case had a halogen, a precursor or a large ligand, or was on Mo or a silicide.", "In all 26 whole reactions that were checked against tabulated enthalpies (of metal halides, carbonyls and RuO₄), all four methods put the way from the gaseous precursor to the film too far uphill, by a mean 1.6 to 1.9 eV a molecule (47% to 57% of the mean size). Their spread doesn't show this error, and how it's shared among the steps is unknown.", "A random 162 steps were searched again on PET-MAD alone, about three times as hard and from another seed. In rev-vdW-DF2 its top was over 0.1 eV lower (about 14% of a typical barrier) in 24, and that much higher in 11. Only 10 of the lower ones were converged saddles that lead to the products, and those were at most 0.5 eV lower.", "As a test of the program alone, VASP made r²SCAN+rVV10 single points on the same structures for 1099 steps of smaller fragments without spin. Its barriers differed from our DFT code's by a mean 0.004 eV (0.6% of their mean size), and by at most 0.03."], "outcome": "The top is a saddle that was converged on DFT's forces, with a negative curvature along its mode. DFT relaxations from its two sides gave the structures before and after it. Those could stop at 0.05 eV/Å, so either may be a shelf and no true minimum.", "top_above_the_reactants_eV": {"rev-vdW-DF2": 0.12, "r²SCAN+rVV10": 0.11, "optB88-vdW": 0.1, "RPBE": 0.12, "range": "0.02 eV, 18% of their mean size (0.02 eV without RPBE)"}, "top_above_the_free_molecule_eV": {"rev-vdW-DF2": -4.92, "r²SCAN+rVV10": -5.58, "optB88-vdW": -4.74, "RPBE": -1.84, "range": "3.74 eV, 88% of their mean size (0.84 eV without RPBE)", "signs": "agree"}, "reaction_energy_eV": {"rev-vdW-DF2": -0.1, "r²SCAN+rVV10": -0.11, "optB88-vdW": -0.18, "RPBE": -0.62, "range": "0.52 eV, 206% of their mean size (0.08 eV without RPBE)", "signs": "agree"}, "rates": {"about": "By transition-state theory, at kT/h over the highest in free energy of the top and the two sides, with no tunnelling, diffusion or count of equivalent paths. Where two fragments meet, a constant is per site, and is to be multiplied by both coverages. The adsorbate's atoms vibrate harmonically on a rigid slab, with imaginary modes and those under 50 cm⁻¹ raised to that, which understates the entropy of what is loosely bound.", "°C": [200, 300, 400], "forward": {"rev-vdW-DF2_zero_point_change_to_the_top_eV": 0.01, "rev-vdW-DF2_prefactor_over_the_top_at_300_°C_per_s": "5.2e+12", "log10_rate_constant_per_s": {"rev-vdW-DF2": [11.3, 11.6, 11.8], "r²SCAN+rVV10": [11.4, 11.7, 11.9], "optB88-vdW": [11.5, 11.7, 11.9], "RPBE": [11.3, 11.6, 11.8], "range": [0.2, 0.1, 0.1], "range_without_RPBE": [0.2, 0.1, 0.1]}}, "backward": {"rev-vdW-DF2_zero_point_change_to_the_top_eV": -0.07, "rev-vdW-DF2_prefactor_over_the_top_at_300_°C_per_s": "1.8e+12", "log10_rate_constant_per_s": {"rev-vdW-DF2": [10.6, 10.9, 11.1], "r²SCAN+rVV10": [10.6, 10.9, 11.2], "optB88-vdW": [9.9, 10.4, 10.7], "RPBE": [5.1, 6.4, 7.3], "range": [5.5, 4.5, 3.9], "range_without_RPBE": [0.7, 0.5, 0.5]}}, "from_the_gas": {"about": "Of an ideal gas that is trapped at every collision, and then either leaves or takes this step, on 15 sites a nm².", "collisions_per_site_and_s_at_10_Pa": [5000.0, 4500.0, 4200.0], "log10_chance_per_collision": {"rev-vdW-DF2": [0.0, 0.0, 0.0], "r²SCAN+rVV10": [0.0, 0.0, 0.0], "optB88-vdW": [0.0, 0.0, 0.0], "RPBE": [0.0, 0.0, 0.0], "range": [0.0, 0.0, 0.0], "range_without_RPBE": [0.0, 0.0, 0.0]}}}, "in_rev-vdW-DF2": {"apart": {"Ru(CH2CHCHCH2)(PhEt)*": "Ru to 5 Ru; C to 2 Ru (×2); C to 1 Ru (×6)", "Ru(PhEt)*": "Ru to 4 Ru", "CH2CHCHCH2*": "C to 2 Ru (×4); H to 1 Ru"}, "along_the_path": {"before": {"eV_against_the_top_on_the_structures_mesh": -0.01, "parting_Ru1–C9_Å": 2.45, "bonded": "Ru to 5 Ru; C to 1 Ru (×9)"}, "top": {"eV_against_the_top_on_the_structures_mesh": 0.0, "parting_Ru1–C9_Å": 2.69, "bonded": "Ru to 5 Ru; C to 1 Ru (×9)"}, "after": {"eV_against_the_top_on_the_structures_mesh": -0.02, "parting_Ru1–C9_Å": 3.12, "bonded": "Ru to 5 Ru; C to 1 Ru (×7); C to 2 Ru (×2)"}}, "at_the_top": {"bonds_to_the_slab_Å": {"Ru1–Ru(s)": [2.35, 2.36, 2.8, 2.81, 2.92], "C2–Ru(s)": [2.15], "C5–Ru(s)": [2.2], "C7–Ru(s)": [2.2], "C9–Ru(s)": [2.21], "C19–Ru(s)": [2.27], "C20–Ru(s)": [2.36], "C22–Ru(s)": [2.12], "C24–Ru(s)": [2.38], "C26–Ru(s)": [2.3]}, "own_bonds_Å": {"C2–C5": 1.44, "C5–C7": 1.48, "C7–C9": 1.45, "C12–C16": 1.53, "C16–C19": 1.52, "C19–C20": 1.43, "C20–C22": 1.46, "C22–C24": 1.46, "C24–C26": 1.43, "Ru1–C28": 2.11, "C19–C28": 1.47, "C26–C28": 1.47}, "bader_charge_e": -0.71, "bader_charges_e": {"Ru1": 0.22, "C2": -0.14, "C5": -0.14, "C7": -0.12, "C9": -0.19, "C12": 0.03, "C16": 0.06, "C19": -0.09, "C20": -0.13, "C22": -0.1, "C24": -0.11, "C26": -0.11, "C28": -0.14}, "work_function_eV": {"clean": 5.2, "with_it": 4.08}, "d_band_centre_of_the_bonded_atoms_when_clean_eV": -1.38, "largest_move_of_a_slab_atom_Å": 0.22, "wavenumbers_cm-1": "31i 55 59 82 92 106 126 138 156 182 189 207 216 271 288 318 319 349 358 372 407 463 475 497 525 527 568 604 668 686 702 761 764 784 794 803 835 842 850 863 893 897 913 931 938 960 1008 1023 1026 1034 1064 1113 1127 1130 1161 1203 1247 1280 1300 1306 1329 1334 1353 1358 1372 1388 1402 1411 1418 1443 1447 2732 2813 2864 2888 2895 2913 2938 2953 2953 2974 3002 3002 3013 3064 3064 3077", "structure_Å": "Ru1 0.00 0.00 1.43; C2 4.19 0.54 2.23; H3 5.08 1.09 2.54; H4 3.27 0.86 2.72; C5 4.36 -0.84 1.85; H6 5.39 -1.25 1.91; C7 3.30 -1.87 1.93; H8 3.68 -2.90 2.09; C9 1.95 -1.61 2.36; H10 1.40 -2.44 2.81; H11 1.79 -0.65 2.89; C12 -3.58 -0.62 4.52; H13 -3.91 -1.57 4.97; H14 -4.44 0.07 4.53; H15 -2.80 -0.19 5.16; C16 -3.07 -0.85 3.09; H17 -2.25 -1.59 3.09; H18 -3.89 -1.30 2.48; C19 -2.61 0.43 2.43; C20 -3.60 1.35 1.95; H21 -4.66 1.04 2.07; C22 -3.35 2.78 1.82; H23 -4.15 3.45 2.17; C24 -1.98 3.24 2.00; H25 -1.83 4.31 2.15; C26 -0.97 2.35 2.46; H27 -0.07 2.78 2.91; C28 -1.28 0.96 2.80; H29 -0.85 0.57 3.74; Ru(s) 1.37 0.87 -0.29; Ru(s) -0.61 -1.48 -0.30; Ru(s) -0.68 2.43 0.18; Ru(s) -2.49 0.25 0.17; Ru(s) 2.01 -1.70 0.16; Ru(s) 3.90 0.42 0.10; Ru(s) -3.38 2.84 -0.29"}}, "notes": ["Whatever has over nine atoms other than H is in a wider cell than the rest. Each energy is taken against its own cell's clean slab."], "notes_on_the_results": {"doubts": ["Ru(CH2CHCHCH2)(PhEt)* has a ring that lies on the slab, and holds its Ru by only one carbon, so it's well on the way to splitting."]}, "run_times": ["a search for a fragment's poses with the learned potential PET-MAD (125 atoms): 1,212 s on 16 vCPUs (AMD EPYC).", "a search for a step's saddles with the learned potential PET-MAD, 2 runs (125 atoms): 2,682 to 2,923 s each on 16 vCPUs (AMD EPYC, Intel Xeon).", "rev-vdW-DF2 search for a saddle and its ends in our DFT code, with the learned potential PET-MAD choosing the steps, 2 runs (125 atoms): 1,948 to 12,798 s each on 16 vCPUs (AMD EPYC, Intel Xeon).", "rev-vdW-DF2 relaxation of a slab in our DFT code (96 atoms): 107 s on 16 vCPUs (Intel Xeon).", "rev-vdW-DF2 single point on a slab in our DFT code, with a search for lower electronic states, 3 runs (96 to 125 atoms): 45 to 912 s each on 16 vCPUs (AMD EPYC, Intel Xeon).", "r²SCAN+rVV10 single point on a slab in our DFT code, with a search for lower electronic states, 2 runs (96 to 125 atoms): 383 to 422 s each on 16 vCPUs (Intel Xeon).", "optB88-vdW single point on a slab in our DFT code, with a search for lower electronic states, 2 runs (96 to 125 atoms): 58 s each on 16 vCPUs (AMD EPYC).", "RPBE single point on a slab in our DFT code, with a search for lower electronic states, 2 runs (96 to 125 atoms): 39 to 110 s each on 16 vCPUs (AMD EPYC, Intel Xeon).", "searches for saddles and their ends with a learned potential, and not DFT (125 atoms): 34 s on one shared H100.", "rev-vdW-DF2 force constants of an adsorbate by finite differences in our DFT code, 5 runs (125 atoms): 1,072 to 1,970 s each on 16 vCPUs (AMD EPYC, Intel Xeon)."]}